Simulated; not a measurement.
{"formula": "Ba2CaCu2", "space_group": "P4/mbm", "property": "Bader charges", "method": {"name": "r²SCAN, with Bader's analysis of the density", "program": "our DFT code", "known_error": "In our tests on over 100 crystals, our DFT code's and VASP's mean charges of an element differed by 0.01 e in the median, and by about 0.3 e at most, in perchlorates, where our DFT code's match a calculation with all the electrons."}, "notes": ["A Bader charge is not an oxidation state: in a salt it's usually smaller, and in an alloy it also counts how the atoms share the space.", "Our own script averages the atoms' charges, and gives any maximum of the density on a bond between two like atoms of a non-metal or metalloid to those atoms.", "Electrons between the atoms, as in an electride, count as an atom's unless the density has a maximum there."], "values": {"mean_charges_e": {"Ba": 0.94, "Ca": 0.61, "Cu": -1.25}, "mean_basin_volumes_Å3": {"Ba": 33.6, "Ca": 30.3, "Cu": 35.5}}, "structure": {"cell": {"a": 8.458, "c": 4.709}, "sites": [["Ba", "4g", 0.173, 0.673, 0], ["Ca", "2b", 0, 0, 0.5], ["Cu", "4h", 0.3951, 0.8951, 0.5]], "relaxed_in": "r²SCAN", "starting_structure": "a calculated one from the Alexandria database"}, "ground_state": {"method": "r²SCAN", "program": "our DFT code", "energy_above_hull_meV_per_atom": 106, "magnetic_order": "none"}, "run_times": {"this_property": ["Our DFT code, r²SCAN single point with Bader charges (10 atoms, 252 k-points): 35 s on 4 vCPUs (AMD EPYC)."]}}